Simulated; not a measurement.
{"material": "Aem2 Ta₃S₂(010) on Pm-3m MgAg(110)", "family": "joints between two conductors", "design": {"substrate": "MgAg", "film": "Ta3S2", "fit": 1}, "method": "One abrupt interface between two stoichiometric slabs in vacuum, at 0 K, with the film strained to the substrate. Indices are on the axes of each space group's standard setting. Each crystal was relaxed beforehand in r²SCAN+rVV10 in VASP. The learned potential PET-MAD ranked its faces and endings, and with D3 chose the arrangement, and but for magnetic metals and some other magnets set the film's thinning and inner displacements and each slab's far face, which DFT holds as they are. r²SCAN+rVV10 in our DFT code (PAW, 480 eV, dipole correction) relaxed up to 6 Å on each side of the interface, and the same atoms of each slab alone, for up to three pairs of endings. The values are those of the pair with the highest work of separation less the cost of its two cuts, which is the potential's less what the bare slabs gain in DFT.", "check_against_measurements": {"summary": "The works were compared with published values for 30 pairs. The 6 pairs of solid elements, whose values rest on estimated surface energies, were 0.27 J/m² off (root mean square), but the 24 of a metal on a carbide, nitride or boride, mostly measured as liquid drops and then raised by 28% (the median by which the solid metals' calculated surface energies exceed their liquids' measured surface tensions), were 1.3 J/m² too high on average, and their differences hardly beat predicting none (1.15 against 1.26 J/m²). The work functions of 41 faces, nearly all of elements, were 0.31 eV off, and 0.11 eV too low on average. Works between other compounds, and the distance, are unchecked. About a fifth of the library was added after this comparison: most of its magnets, ordered alloys and semimetals, every crystal of over 24 atoms, and those with Pr, Nd or a noble gas.", "properties": {"work of separation": {"bar": "missed, with an error in a change of 1.18 J/m², against a bar of 0.45 and 1.44 for predicting no change", "least_change_taken_as_resolved": "1.45 J/m²"}, "contact potential": {"bar": "missed, with an error in a change of 0.41 eV, against a bar of 0.30 and 0.82 for predicting no change", "least_change_taken_as_resolved": "0.45 eV"}}}, "warnings": ["Nothing tests how far the two crystals would react in time, or whether this interface could be grown. Other faces, endings or oxygen contents can give very different values."], "substrate": {"formula": "MgAg", "space_group": "Pm-3m", "lattice_lengths_A": [3.286, 3.286, 3.286], "face": "(110)", "cells_in_the_ending": 1, "outer_planes_before_relaxing": "MgAg, MgAg at 2.3 Å", "on_the_relaxed_bare_face": "each element's outermost atom lies at a depth of 0.0 Å for Mg and 0.2 Å for Ag", "bare_work_function_eV": 4.2}, "film": {"formula": "Ta3S2", "space_group": "Aem2", "lattice_lengths_A": [7.476, 17.226, 5.619], "face": "(010)", "cells_in_the_ending": 1, "outer_planes_before_relaxing": "S₂, Ta₂S₂ at 1.2 Å, Ta₂ at 2.2 Å", "on_the_relaxed_bare_face": "each element's outermost atom lies at a depth of 0.0 Å for S and 1.3 Å for Ta", "note": "The lattice lengths are the unstrained crystal's, and the bare levels the strained film's.", "bare_work_function_eV": 4.95}, "fit": "3 cells of Ta₃S₂(010) on 8 of MgAg(110), with [101] along [1-10], in 122.1 Å² and 200 atoms; the film is strained by +1.5% and −4.5% in the plane and +1.8% along its normal", "values": {"work_of_separation_J_per_m2": 0.75, "shortest_distance_across_A": 2.44, "contact_potential_eV": 0.74}, "standard_errors": {}, "definitions": {"work_of_separation_J_per_m2": "The energy to part the interface into two relaxed slabs, with the film still strained.", "shortest_distance_across_A": "The shortest distance between an atom of the substrate and one of the film.", "contact_potential_eV": "The film's work function less the substrate's, on the bare faces that join."}, "search": ["the learned potential PET-MAD, with D3's dispersion, relaxed 32 placings, and has a work of separation of 1.20 J/m² for this one", "MgAg ends, before relaxing and in one cell of its face, in MgAg, MgAg at 2.3 Å", "Ta₃S₂ ends, before relaxing and in one cell of its face, in S₂, Ta₂S₂ at 1.2 Å, Ta₂ at 2.2 Å"], "other_endings": [], "bonding": "shortest distance across 2.44 Å (S–Mg, the film's atom first); contacts within 1.17 times their covalent radii and 0.7 Å of both atoms' shortest: S–Mg 5.7 per nm² at 2.44–2.78 Å, S–Ag 4.9 per nm² at 2.60–2.87 Å", "structure": {"cell_A": [[0.0, 9.294, 0.0], [-13.143, 0.0, 0.0], [0.0, 0.0, 40.96]], "symbols": "Mg Ag Mg Ag Mg Ag Mg Ag Mg Ag Mg Ag Mg Ag Mg Ag Mg Ag Mg Ag Mg Ag Mg Ag Mg Ag Mg Ag Mg Ag Mg Ag Mg Ag Mg Ag Mg Ag Mg Ag Mg Ag Mg Ag Mg Ag Mg Ag Mg Ag Mg Ag Mg Ag Mg Ag Mg Ag Mg Ag Mg Ag Mg Ag Mg Ag Mg Ag Mg Ag Mg Ag Mg Ag Mg Ag Mg Ag Mg Ag S S Ta Ta S S Ta Ta Ta Ta Ta Ta Ta Ta S S Ta Ta S S S S Ta Ta S S Ta Ta Ta Ta Ta Ta Ta Ta S S Ta Ta S S S S Ta Ta S S Ta Ta Ta Ta Ta Ta Ta Ta S S Ta Ta S S S S Ta Ta S S Ta Ta Ta Ta Ta Ta Ta Ta S S Ta Ta S S S S Ta Ta S S Ta Ta Ta Ta Ta Ta Ta Ta S S Ta Ta S S S S Ta Ta S S Ta Ta Ta Ta Ta Ta Ta Ta S S Ta Ta S S", "substrate_atoms": 80, "positions_from_the_learned_potential_A": [[-9.86, 0.0, 6.8], [-8.21, 2.32, 7.02], [-9.86, 2.32, 9.23], [-8.21, 9.29, 9.16], [-9.86, 0.0, 11.5], [-8.21, 2.32, 11.5], [-9.87, 2.33, 13.7], [-8.17, 0.03, 14.07], [-9.87, 9.28, 16.42], [-8.41, 2.31, 15.91], [-9.86, 4.65, 6.8], [-8.21, 6.97, 7.02], [-9.86, 6.97, 9.23], [-8.21, 4.65, 9.16], [-9.86, 4.65, 11.5], [-8.21, 6.97, 11.5], [-9.84, 6.98, 13.73], [-8.2, 4.66, 13.85], [-9.81, 4.68, 16.05], [-8.19, 7.09, 15.87], [-6.57, 0.0, 6.8], [-4.93, 2.32, 7.02], [-6.57, 2.32, 9.23], [-4.93, 9.29, 9.16], [-6.57, 0.0, 11.5], [-4.93, 2.32, 11.5], [-6.6, 2.35, 13.75], [-5.02, 0.02, 13.88], [-6.53, 0.02, 16.55], [-4.9, 2.3, 15.89], [-6.57, 4.65, 6.8], [-4.93, 6.97, 7.02], [-6.57, 6.97, 9.23], [-4.93, 4.65, 9.16], [-6.57, 4.65, 11.5], [-4.93, 6.97, 11.5], [-6.57, 6.96, 13.7], [-4.87, 4.62, 13.95], [-6.58, 4.59, 16.1], [-4.99, 6.99, 15.88], [-3.28, 0.0, 6.8], [-1.64, 2.32, 7.02], [-3.29, 2.32, 9.23], [-1.64, 9.29, 9.16], [-3.29, 0.0, 11.5], [-1.64, 2.32, 11.5], [-3.25, 2.33, 13.74], [-1.66, 0.0, 13.79], [-3.33, 0.03, 15.97], [-1.49, 2.38, 15.98], [-3.28, 4.65, 6.8], [-1.64, 6.97, 7.02], [-3.29, 6.97, 9.23], [-1.64, 4.65, 9.16], [-3.29, 4.65, 11.5], [-1.64, 6.97, 11.5], [-3.27, 6.98, 13.76], [-1.65, 4.65, 14.04], [-3.31, 4.78, 16.38], [-1.54, 6.93, 15.98], [-13.14, 0.0, 6.8], [-11.5, 2.32, 7.02], [-13.14, 2.32, 9.23], [-11.5, 9.29, 9.16], [0.0, 0.0, 11.5], [-11.5, 2.32, 11.5], [-13.14, 2.34, 13.74], [-11.45, 0.0, 13.86], [-0.08, 0.05, 16.0], [-11.47, 2.34, 15.89], [-13.14, 4.65, 6.8], [-11.5, 6.97, 7.02], [-13.14, 6.97, 9.23], [-11.5, 4.65, 9.16], [0.0, 4.65, 11.5], [-11.5, 6.97, 11.5], [-0.01, 6.99, 13.73], [-11.54, 4.67, 13.85], [-13.1, 4.66, 16.35], [-11.49, 7.02, 15.86], [-8.99, 3.86, 34.16], [-1.05, 1.16, 34.16], [-11.46, 6.14, 32.85], [-12.78, 8.93, 32.85], [-12.34, 3.89, 32.86], [-10.96, 1.2, 32.86], [-10.08, 3.43, 31.92], [-1.0, 2.33, 31.91], [-7.71, 4.4, 30.45], [-1.13, 9.07, 30.45], [-12.49, 4.57, 30.47], [-11.64, 1.11, 30.47], [-1.02, 2.32, 29.03], [-10.07, 3.45, 29.03], [-10.93, 1.22, 28.13], [-12.34, 3.84, 28.13], [-12.79, 8.96, 28.01], [-11.5, 6.1, 28.01], [-1.03, 1.27, 26.83], [-9.08, 3.8, 26.83], [-11.27, 5.35, 25.36], [-11.98, 9.01, 25.36], [-9.3, 4.55, 24.17], [-1.82, 1.21, 24.17], [-10.15, 2.29, 24.04], [-13.12, 2.77, 24.05], [-12.26, 5.0, 23.15], [-11.98, 0.77, 23.16], [-9.91, 5.95, 21.76], [-12.08, 7.53, 21.76], [-10.31, 2.99, 21.71], [-0.68, 2.69, 21.7], [-11.95, 0.8, 20.32], [-12.29, 4.98, 20.3], [-13.1, 2.75, 19.31], [-10.14, 2.31, 19.32], [-1.82, 1.22, 19.34], [-9.32, 4.57, 19.41], [-11.95, 8.99, 18.07], [-11.22, 5.37, 18.04], [-0.23, 6.96, 34.16], [-5.43, 4.26, 34.16], [-2.7, 9.23, 32.85], [-4.02, 2.73, 32.85], [-3.57, 6.99, 32.86], [-2.19, 4.3, 32.86], [-1.32, 6.53, 31.92], [-5.39, 5.43, 31.91], [-12.1, 7.49, 30.45], [-5.51, 2.87, 30.45], [-3.73, 7.67, 30.47], [-2.88, 4.21, 30.47], [-5.41, 5.42, 29.03], [-1.31, 6.55, 29.03], [-2.17, 4.32, 28.13], [-3.58, 6.94, 28.13], [-4.02, 2.76, 28.01], [-2.73, 9.2, 28.01], [-5.41, 4.36, 26.83], [-0.32, 6.9, 26.83], [-2.51, 8.45, 25.36], [-3.22, 2.81, 25.36], [-0.54, 7.65, 24.17], [-6.2, 4.31, 24.17], [-1.39, 5.39, 24.04], [-4.35, 5.87, 24.05], [-3.5, 8.1, 23.15], [-3.21, 3.87, 23.16], [-1.15, 9.04, 21.74], [-3.32, 1.33, 21.73], [-1.54, 6.08, 21.68], [-5.04, 5.79, 21.68], [-3.21, 3.9, 20.28], [-3.53, 8.08, 20.27], [-4.36, 5.85, 19.26], [-1.37, 5.41, 19.27], [-6.23, 4.32, 19.39], [-0.51, 7.67, 19.35], [-3.22, 2.77, 18.01], [-2.41, 8.47, 18.05], [-4.61, 0.76, 34.16], [-9.81, 7.36, 34.16], [-7.08, 3.04, 32.85], [-8.4, 5.83, 32.85], [-7.95, 0.8, 32.86], [-6.58, 7.4, 32.86], [-5.7, 0.34, 31.92], [-9.77, 8.52, 31.91], [-3.33, 1.3, 30.45], [-9.89, 5.97, 30.45], [-8.11, 1.47, 30.47], [-7.26, 7.31, 30.47], [-9.79, 8.52, 29.03], [-5.69, 0.36, 29.03], [-6.55, 7.42, 28.13], [-7.96, 0.74, 28.13], [-8.4, 5.86, 28.01], [-7.12, 3.01, 28.01], [-9.79, 7.46, 26.83], [-4.7, 0.7, 26.83], [-6.89, 2.25, 25.36], [-7.6, 5.91, 25.36], [-4.92, 1.45, 24.17], [-10.58, 7.41, 24.17], [-5.77, 8.48, 24.04], [-8.73, 8.97, 24.05], [-7.88, 1.91, 23.15], [-7.6, 6.97, 23.16], [-5.53, 2.85, 21.75], [-7.7, 4.43, 21.76], [-5.92, 9.17, 21.66], [-9.41, 8.88, 21.67], [-7.58, 6.99, 20.28], [-7.9, 1.88, 20.29], [-8.72, 8.95, 19.23], [-5.75, 8.52, 19.21], [-10.59, 7.4, 19.37], [-4.92, 1.52, 19.34], [-7.7, 5.8, 18.03], [-6.87, 2.36, 18.0]], "relaxed_positions_A": [[-9.86, 0.0, 6.8], [-8.21, 2.32, 7.02], [-9.86, 2.32, 9.23], [-8.21, 9.29, 9.16], [-9.86, 0.0, 11.5], [-8.21, 2.32, 11.5], [-9.86, 2.32, 13.73], [-8.17, 0.01, 14.02], [-9.88, 9.27, 16.42], [-8.38, 2.29, 15.96], [-9.86, 4.65, 6.8], [-8.21, 6.97, 7.02], [-9.86, 6.97, 9.23], [-8.21, 4.65, 9.16], [-9.86, 4.65, 11.5], [-8.21, 6.97, 11.5], [-9.83, 6.97, 13.74], [-8.2, 4.65, 13.89], [-9.83, 4.65, 16.14], [-8.19, 7.08, 15.93], [-6.57, 0.0, 6.8], [-4.93, 2.32, 7.02], [-6.57, 2.32, 9.23], [-4.93, 9.29, 9.16], [-6.57, 0.0, 11.5], [-4.93, 2.32, 11.5], [-6.6, 2.34, 13.77], [-5.02, -0.0, 13.89], [-6.52, 0.01, 16.48], [-4.9, 2.26, 15.92], [-6.57, 4.65, 6.8], [-4.93, 6.97, 7.02], [-6.57, 6.97, 9.23], [-4.93, 4.65, 9.16], [-6.57, 4.65, 11.5], [-4.93, 6.97, 11.5], [-6.57, 6.94, 13.74], [-4.88, 4.6, 13.94], [-6.59, 4.6, 16.17], [-4.96, 6.93, 15.95], [-3.28, 0.0, 6.8], [-1.64, 2.32, 7.02], [-3.29, 2.32, 9.23], [-1.64, 9.29, 9.16], [-3.29, 0.0, 11.5], [-1.64, 2.32, 11.5], [-3.24, 2.3, 13.77], [-1.65, -0.02, 13.81], [-3.3, -0.01, 16.02], [-1.49, 2.34, 16.02], [-3.28, 4.65, 6.8], [-1.64, 6.97, 7.02], [-3.29, 6.97, 9.23], [-1.64, 4.65, 9.16], [-3.29, 4.65, 11.5], [-1.64, 6.97, 11.5], [-3.27, 6.96, 13.79], [-1.65, 4.62, 13.96], [-3.28, 4.67, 16.32], [-1.55, 6.88, 16.03], [-13.14, 0.0, 6.8], [-11.5, 2.32, 7.02], [-13.14, 2.32, 9.23], [-11.5, 9.29, 9.16], [0.0, 0.0, 11.5], [-11.5, 2.32, 11.5], [-13.13, 2.31, 13.76], [-11.45, -0.01, 13.88], [-0.05, 0.02, 16.05], [-11.45, 2.32, 15.94], [-13.14, 4.65, 6.8], [-11.5, 6.97, 7.02], [-13.14, 6.97, 9.23], [-11.5, 4.65, 9.16], [0.0, 4.65, 11.5], [-11.5, 6.97, 11.5], [-0.0, 6.97, 13.76], [-11.52, 4.66, 13.86], [-13.07, 4.63, 16.32], [-11.46, 6.99, 15.89], [-9.01, 3.88, 34.3], [-1.07, 1.18, 34.3], [-11.48, 6.16, 32.99], [-12.8, 8.95, 32.99], [-12.36, 3.91, 33.0], [-10.98, 1.22, 33.0], [-10.1, 3.45, 32.06], [-1.02, 2.35, 32.06], [-7.73, 4.42, 30.59], [-1.15, 9.09, 30.59], [-12.51, 4.59, 30.62], [-11.66, 1.13, 30.62], [-1.04, 2.34, 29.17], [-10.09, 3.47, 29.18], [-10.95, 1.24, 28.28], [-12.36, 3.86, 28.28], [-12.8, 8.98, 28.16], [-11.52, 6.12, 28.16], [-1.05, 1.29, 26.97], [-9.1, 3.82, 26.97], [-11.29, 5.37, 25.5], [-12.0, 9.03, 25.5], [-9.32, 4.57, 24.31], [-1.84, 1.23, 24.32], [-10.17, 2.31, 24.19], [-13.13, 2.79, 24.19], [-12.28, 5.02, 23.3], [-12.0, 0.79, 23.3], [-9.95, 5.98, 21.87], [-12.12, 7.56, 21.87], [-10.3, 3.01, 21.85], [-0.69, 2.68, 21.84], [-11.98, 0.81, 20.43], [-12.3, 5.0, 20.42], [-13.11, 2.77, 19.44], [-10.15, 2.3, 19.45], [-1.85, 1.26, 19.46], [-9.34, 4.57, 19.49], [-12.0, 9.02, 18.19], [-11.27, 5.39, 18.15], [-0.25, 6.98, 34.3], [-5.45, 4.28, 34.3], [-2.72, 9.25, 32.99], [-4.04, 2.75, 32.99], [-3.59, 7.01, 33.0], [-2.21, 4.32, 33.0], [-1.34, 6.55, 32.06], [-5.41, 5.45, 32.06], [-12.11, 7.51, 30.59], [-5.53, 2.89, 30.59], [-3.75, 7.69, 30.62], [-2.9, 4.23, 30.62], [-5.42, 5.44, 29.17], [-1.33, 6.57, 29.18], [-2.19, 4.34, 28.28], [-3.6, 6.96, 28.28], [-4.04, 2.78, 28.16], [-2.75, 9.22, 28.16], [-5.43, 4.38, 26.97], [-0.34, 6.92, 26.97], [-2.52, 8.47, 25.5], [-3.23, 2.83, 25.5], [-0.56, 7.67, 24.31], [-6.22, 4.33, 24.32], [-1.41, 5.41, 24.19], [-4.37, 5.89, 24.19], [-3.52, 8.12, 23.3], [-3.23, 3.89, 23.3], [-1.19, 9.08, 21.87], [-3.36, 1.37, 21.86], [-1.53, 6.12, 21.84], [-5.06, 5.78, 21.83], [-3.22, 3.92, 20.42], [-3.54, 8.11, 20.4], [-4.36, 5.88, 19.41], [-1.38, 5.42, 19.43], [-6.23, 4.34, 19.48], [-0.55, 7.7, 19.46], [-3.27, 2.82, 18.15], [-2.48, 8.53, 18.19], [-4.63, 0.79, 34.3], [-9.83, 7.38, 34.3], [-7.1, 3.06, 32.99], [-8.42, 5.85, 32.99], [-7.97, 0.82, 33.0], [-6.59, 7.42, 33.0], [-5.72, 0.36, 32.06], [-9.79, 8.55, 32.06], [-3.35, 1.32, 30.59], [-9.91, 5.99, 30.59], [-8.13, 1.49, 30.62], [-7.28, 7.33, 30.62], [-9.81, 8.54, 29.17], [-5.71, 0.38, 29.18], [-6.57, 7.44, 28.28], [-7.98, 0.76, 28.28], [-8.42, 5.88, 28.16], [-7.14, 3.03, 28.16], [-9.81, 7.48, 26.97], [-4.72, 0.72, 26.97], [-6.91, 2.27, 25.5], [-7.62, 5.93, 25.5], [-4.94, 1.47, 24.31], [-10.6, 7.43, 24.32], [-5.79, 8.5, 24.19], [-8.75, 8.99, 24.19], [-7.9, 1.93, 23.3], [-7.62, 6.99, 23.3], [-5.57, 2.88, 21.87], [-7.74, 4.46, 21.88], [-5.92, 9.21, 21.82], [-9.43, 8.87, 21.82], [-7.6, 6.99, 20.4], [-7.91, 1.9, 20.42], [-8.73, 8.95, 19.38], [-5.76, 8.52, 19.37], [-10.61, 7.41, 19.46], [-4.95, 1.52, 19.44], [-7.71, 5.83, 18.15], [-6.9, 2.38, 18.14]], "largest_force_eV_per_A": 0.036}, "run_times": ["structure search with the learned potential PET-MAD and D3 (200 atoms): 228 s on 16 vCPUs (AMD EPYC).", "r²SCAN+rVV10 relaxation of a slab in our DFT code, 3 runs (80 to 200 atoms): 97 to 661 s each on 16 vCPUs (Intel Xeon).", "r²SCAN+rVV10 single point of a slab in our DFT code (200 atoms): 419 s on 60 vCPUs (AMD EPYC).", "r²SCAN+rVV10 single point of a slab in our DFT code, 2 runs (80 to 120 atoms): 134 to 158 s each on 16 vCPUs (AMD EPYC)."]}